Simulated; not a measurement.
{"formula": "Na3Ga3Te2O12", "space_group": "Ia-3d", "property": "band gap under pressure", "method": {"name": "r²SCAN, from cells of slightly less and more volume with the shape and atoms relaxed, at 0 K", "program": "dft", "known_error": "In our tests of r²SCAN on nine mostly stiff crystals without moments, the gap's dE/d ln V was on average 1.0 eV from the measured one and its dE/dP 7 meV per GPa, though a soft crystal's error per GPa can be many times that."}, "notes": ["The slopes leave out spin–orbit coupling, which can change them.", "The remaining notes are on the crystal's structure and ground state.", "The gap in r²SCAN is typically 20 to 30% too narrow, by our tests."], "structure": {"cell": {"a": 12.372}, "sites": [["Na", "24c", 0.125, 0, 0.25], ["Ga", "24d", 0.375, 0, 0.25], ["Te", "16a", 0, 0, 0], ["O", "96h", 0.0304, 0.0465, 0.6451]], "relaxed_in": "r²SCAN", "starting_structure": "a calculated one from the Materials Project"}, "values": {"gap_slope_with_pressure_meV_per_GPa": 64.0, "gap_slope_with_log_volume_eV": -7.34, "least_direct_gap_slope_with_log_volume_eV": -7.34, "hydrostatic_bulk_modulus_GPa": 115}, "ground_state": {"method": "r²SCAN", "program": "dft", "energy_above_hull_meV_per_atom": 0, "band_gap_eV": 2.87, "band_gap_with_spin_orbit_eV": 2.87, "magnetic_order": "none"}, "notes_on_the_results": {"notes": ["With 2% less and more volume (steps of 0.02 in ln V), and the shape and atoms relaxed, the pressure changes by +2.38 and −2.20 GPa, which is a bulk modulus of 115 GPa.", "The r²SCAN gap changes by +146 meV when squeezed and by −148 meV when stretched, so dE/d ln V is −7.34 eV and dE/dP is 64.0 meV per GPa.", "The gap stays direct, so the least direct gap has nearly the same slope."]}, "run_times": {"this_property": ["r²SCAN relaxation in a fixed cell, 3 runs (80 atoms, 4×4×4 k-mesh): from 38 s to 72 s (both of those: 4 steps) on 16 vCPUs (Intel Xeon), summing to 2.5 min.", "r²SCAN single point with band energies, 3 runs (80 atoms, 3×3×3 k-mesh, bands at 16 k-points): 20 to 40 s each on 16 vCPUs (Intel Xeon), summing to 86 s.", "Together these used 63 vCPU-minutes."]}}